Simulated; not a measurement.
{"formula": "K2Co(CO3)2·4H2O", "space_group": "P2_1/c", "property": "phonon spectrum", "method": {"name": "harmonic phonons by finite displacements in r²SCAN+U+rVV10", "program": "The DFT code for the forces and phonopy 4.13 for the interpolation, with our own scripts for the force constants and sums", "known_error": "In our tests of r²SCAN on magnetic insulators, mostly with a U, the highest optical frequency at Γ, without any longitudinal shift, was typically 1% from the measured one and at worst 35% (17 crystals), and the entropy, which lacks the spins' part, up to 22% too low (4)."}, "notes": ["The force constants are from frozen waves at 8 distinct wavevectors, on a superlattice that is at least 12 Å across.", "The LO–TO splitting is from Born charges and ε∞ found by perturbation theory with PBEsol+U, on the crystal as relaxed in PBEsol+U, with a U of 3.32 eV on Co, so the longitudinal modes and the highest frequency are less sure than the rest.", "The optical frequencies at Γ are without the shift of the longitudinal modes.", "The sums over the modes are given whether or not the crystal survives to each temperature, and leave out anharmonicity, thermal expansion and the spins' part.", "An instability between the calculated wavevectors could be missed, as could a weak one to a uniform strain.", "The Debye temperature is that of a Debye spectrum with the same mean frequency, and can lie far from the usual one, which rests on the sound waves.", "The dispersion's lines are in the reciprocal axes of the conventional cell, and run from Γ up to the wave that doubles the primitive cell. A point with * is interpolated, which is least sure for the lowest branches, and can make a real mode imaginary. At ζ = 0 the longitudinal modes have their shift for that direction. Only the lowest and the highest modes are listed, and … stands for the rest.", "Wavevectors q are in the reciprocal axes of the conventional cell.", "The remaining notes are on the crystal's structure and ground state.", "In our tests on oxides, the gap in r²SCAN with a U missed measured ones by 0.5 eV on average, and was about as often too wide as too narrow.", "r²SCAN+U+rVV10 can choose the wrong magnetic order, or give one to a crystal that really has none."], "caution": "Some of these results are doubtful; see the notes after them.", "values": {"has_imaginary_modes": null, "highest_frequency_cm-1": 3422, "optical_frequencies_at_gamma_cm-1": [56, 59, 78, 79, 81, 86, 97, 102, 103, 104, 107, 112, 118, 120, 122, 131, 134, 134, 139, 143, 148, 151, 169, 169, 172, 176, 180, 181, 188, 191, 191, 197, 200, 201, 202, 212, 222, 222, 226, 231, 235, 238, 250, 251, 271, 272, 276, 292, 296, 302, 306, 321, 324, 333, 333, 339, 352, 366, 376, 384, 389, 399, 400, 681, 682, 693, 695, 700, 702, 704, 706, 710, 712, 725, 729, 791, 795, 799, 808, 838, 838, 840, 849, 849, 860, 874, 877, 943, 947, 947, 952, 995, 996, 997, 999, 1078, 1078, 1082, 1084, 1132, 1132, 1135, 1145, 1398, 1417, 1418, 1420, 1430, 1438, 1450, 1526, 1656, 1656, 1660, 1660, 1683, 1684, 1684, 1685, 2845, 2852, 2855, 2903, 3071, 3071, 3077, 3086, 3114, 3126, 3128, 3131, 3359, 3369, 3372, 3385], "highest_longitudinal_frequency_at_gamma_cm-1": 3422, "frequencies_at_zone_boundary_cm-1": {"q = (1/2, 0, 0)": [25, 42, 59, 63, 71, 72, 86, 86, 87, 102, 105, 110, 110, 114, 117, 120, 121, 132, 133, 133, 135, 140, 143, 145, 152, 155, 168, 171, 175, 177, 181, 191, 193, 195, 197, 204, 207, 207, 208, 215, 216, 226, 232, 240, 244, 249, 251, 272, 276, 278, 289, 293, 305, 308, 324, 325, 327, 331, 337, 352, 366, 371, 381, 386, 404, 407, 676, 684, 693, 696, 698, 698, 708, 708, 711, 715, 722, 735, 791, 804, 812, 813, 833, 837, 838, 843, 850, 857, 866, 868, 946, 947, 949, 957, 992, 996, 1001, 1002, 1077, 1079, 1083, 1083, 1132, 1133, 1136, 1138, 1399, 1400, 1420, 1439, 1446, 1457, 1460, 1498, 1658, 1660, 1661, 1661, 1681, 1682, 1685, 1687, 2850, 2858, 2862, 2872, 3067, 3070, 3087, 3109, 3117, 3130, 3135, 3135, 3360, 3364, 3367, 3398], "q = (0, 0, 1/2)": [34, 34, 38, 38, 71, 71, 79, 79, 95, 95, 105, 105, 107, 107, 114, 114, 123, 123, 125, 125, 134, 134, 156, 156, 158, 158, 171, 171, 176, 176, 184, 184, 195, 195, 199, 199, 206, 206, 211, 211, 227, 227, 237, 237, 241, 241, 268, 268, 277, 277, 287, 287, 305, 305, 324, 324, 339, 339, 354, 354, 378, 378, 384, 384, 400, 400, 680, 680, 698, 698, 702, 702, 704, 704, 710, 710, 729, 729, 792, 792, 804, 804, 836, 836, 852, 852, 855, 855, 876, 876, 945, 945, 949, 949, 996, 996, 1002, 1002, 1080, 1080, 1082, 1082, 1132, 1132, 1146, 1146, 1406, 1406, 1426, 1426, 1434, 1434, 1528, 1528, 1657, 1657, 1660, 1660, 1684, 1684, 1686, 1686, 2850, 2850, 2905, 2905, 3074, 3074, 3089, 3089, 3120, 3120, 3133, 3133, 3364, 3364, 3394, 3394], "q = (0, 1/2, 0)": [46, 46, 58, 58, 79, 79, 88, 88, 92, 92, 100, 100, 107, 107, 117, 117, 119, 119, 127, 127, 132, 132, 147, 147, 150, 150, 163, 163, 168, 168, 188, 188, 195, 195, 199, 199, 208, 208, 218, 218, 224, 224, 230, 230, 246, 246, 257, 257, 284, 284, 295, 295, 304, 304, 328, 328, 334, 334, 341, 341, 380, 380, 385, 385, 397, 397, 686, 686, 689, 689, 700, 700, 709, 709, 718, 718, 728, 728, 792, 792, 802, 802, 838, 838, 847, 847, 860, 860, 870, 870, 944, 944, 952, 952, 997, 997, 999, 999, 1078, 1078, 1083, 1083, 1132, 1132, 1133, 1133, 1407, 1407, 1425, 1425, 1450, 1450, 1482, 1482, 1655, 1655, 1662, 1662, 1683, 1683, 1685, 1685, 2854, 2854, 2887, 2887, 3072, 3072, 3078, 3078, 3137, 3137, 3154, 3154, 3364, 3364, 3375, 3375], "q = (1/2, 1/2, 0)": [47, 47, 67, 67, 78, 78, 80, 80, 101, 101, 105, 105, 110, 110, 116, 116, 125, 125, 131, 131, 137, 137, 153, 153, 156, 156, 165, 165, 167, 167, 182, 182, 194, 194, 204, 204, 207, 207, 216, 216, 217, 217, 228, 228, 241, 241, 258, 258, 286, 286, 288, 288, 305, 305, 324, 324, 330, 330, 338, 338, 377, 377, 380, 380, 405, 405, 681, 681, 691, 691, 699, 699, 709, 709, 715, 715, 735, 735, 799, 799, 814, 814, 832, 832, 838, 838, 855, 855, 863, 863, 947, 947, 954, 954, 993, 993, 1000, 1000, 1078, 1078, 1083, 1083, 1132, 1132, 1132, 1132, 1409, 1409, 1437, 1437, 1447, 1447, 1467, 1467, 1655, 1655, 1663, 1663, 1684, 1684, 1684, 1684, 2857, 2857, 2876, 2876, 3072, 3072, 3079, 3079, 3136, 3136, 3152, 3152, 3364, 3364, 3374, 3374], "q = (0, 1/2, 1/2)": [47, 47, 73, 73, 80, 80, 88, 88, 93, 93, 97, 97, 99, 99, 110, 110, 120, 120, 137, 137, 138, 138, 144, 144, 148, 148, 154, 154, 180, 180, 180, 180, 198, 198, 199, 199, 207, 207, 218, 218, 224, 224, 230, 230, 243, 243, 253, 253, 287, 287, 294, 294, 304, 304, 328, 328, 334, 334, 345, 345, 380, 380, 385, 385, 396, 396, 686, 686, 688, 688, 702, 702, 706, 706, 720, 720, 728, 728, 796, 796, 796, 796, 842, 842, 844, 844, 861, 861, 869, 869, 944, 944, 952, 952, 998, 998, 998, 998, 1079, 1079, 1082, 1082, 1132, 1132, 1133, 1133, 1411, 1411, 1422, 1422, 1452, 1452, 1482, 1482, 1655, 1655, 1662, 1662, 1683, 1683, 1685, 1685, 2862, 2862, 2881, 2881, 3072, 3072, 3078, 3078, 3136, 3136, 3154, 3154, 3367, 3367, 3374, 3374], "q = (1/2, 0, 1/2)": [49, 49, 60, 60, 70, 70, 86, 86, 95, 95, 106, 106, 113, 113, 120, 120, 126, 126, 134, 134, 136, 136, 144, 144, 159, 159, 167, 167, 172, 172, 181, 181, 196, 196, 200, 200, 207, 207, 213, 213, 228, 228, 229, 229, 241, 241, 265, 265, 272, 272, 295, 295, 306, 306, 324, 324, 329, 329, 347, 347, 375, 375, 380, 380, 406, 406, 679, 679, 696, 696, 700, 700, 708, 708, 710, 710, 730, 730, 795, 795, 815, 815, 835, 835, 838, 838, 856, 856, 866, 866, 946, 946, 953, 953, 995, 995, 1002, 1002, 1080, 1080, 1081, 1081, 1132, 1132, 1137, 1137, 1399, 1399, 1439, 1439, 1446, 1446, 1478, 1478, 1659, 1659, 1661, 1661, 1681, 1681, 1686, 1686, 2852, 2852, 2869, 2869, 3067, 3067, 3106, 3106, 3122, 3122, 3132, 3132, 3361, 3361, 3382, 3382], "q = (1/2, 1/2, 1/2)": [59, 59, 69, 69, 78, 78, 92, 92, 93, 93, 101, 101, 105, 105, 120, 120, 129, 129, 135, 135, 136, 136, 146, 146, 150, 150, 155, 155, 173, 173, 183, 183, 200, 200, 202, 202, 208, 208, 212, 212, 219, 219, 225, 225, 245, 245, 260, 260, 285, 285, 286, 286, 305, 305, 324, 324, 330, 330, 342, 342, 378, 378, 378, 378, 406, 406, 681, 681, 692, 692, 703, 703, 704, 704, 715, 715, 736, 736, 799, 799, 814, 814, 830, 830, 840, 840, 854, 854, 864, 864, 948, 948, 953, 953, 995, 995, 999, 999, 1079, 1079, 1082, 1082, 1132, 1132, 1132, 1132, 1414, 1414, 1430, 1430, 1454, 1454, 1463, 1463, 1655, 1655, 1663, 1663, 1684, 1684, 1684, 1684, 2864, 2864, 2869, 2869, 3075, 3075, 3076, 3076, 3138, 3138, 3150, 3150, 3364, 3364, 3373, 3373]}, "dispersion_cm-1": {"(ζ, 0, 0)": {"ζ = 0": [0, 0, 0, 56, 59, 78, 81, 81, 86, 97, 102, 103, 104, 107, 112, 118, 120, "…", 3137, 3359, 3372, 3385, 3412], "ζ = 1/4*": [20, 25, 53, 58, 65, 75, 76, 88, 94, 95, 98, 105, 106, 107, 114, "…", 3134, 3359, 3367, 3376, 3405], "ζ = 1/2": [25, 42, 59, 63, 71, 72, 86, 86, 87, 102, 105, 110, 110, 114, 117, "…", 3135, 3135, 3360, 3364, 3367, 3398]}, "(0, ζ, 0)": {"ζ = 0": [0, 0, 0, 56, 59, 78, 79, 81, 86, 97, 102, 103, 104, 107, 112, 118, 120, "…", 3170, 3359, 3369, 3373, 3385], "ζ = 1/4*": [27, 36, 52, 62, 68, 69, 83, 85, 91, 96, 98, 103, 104, 107, 111, "…", 3165, 3360, 3368, 3373, 3381], "ζ = 1/2": [46, 46, 58, 58, 79, 79, 88, 88, 92, 92, 100, 100, 107, 107, 117, 117, 119, 119, 127, 127, 132, 132, 147, 147, 150, 150, 163, 163, 168, 168, "…", 3078, 3078, 3137, 3137, 3154, 3154, 3364, 3364, 3375, 3375]}, "(0, 0, ζ)": {"ζ = 0": [0, 0, 0, 56, 59, 78, 79, 81, 86, 97, 102, 103, 104, 112, 115, 118, 120, "…", 3135, 3359, 3372, 3385, 3404], "ζ = 1/4*": [16, 20, 35, 49, 57, 78, 81, 84, 86, 98, 100, 102, 105, 114, 114, "…", 3134, 3360, 3369, 3387, 3401], "ζ = 1/2": [34, 34, 38, 38, 71, 71, 79, 79, 95, 95, 105, 105, 107, 107, 114, 114, 123, 123, 125, 125, 133, 133, 156, 156, 158, 158, 171, 171, 176, 176, "…", 3089, 3089, 3120, 3120, 3133, 3133, 3364, 3364, 3394, 3394]}}, "density_of_states": {"bin_width_cm-1": 200, "percent_of_modes": [25, 22, 1, 10, 12, 6, 0, 6, 6, 0, 0, 0, 0, 0, 3, 6, 3, 0]}, "mean_frequency_cm-1": 893, "mean_frequency_by_element_cm-1": {"K": 129, "Co": 202, "H": 1683, "C": 999, "O": 462}, "debye_temperature_of_the_mean_frequency_K": 1714, "widest_gap_cm-1": 1156, "branch_groups": [{"branches": 54, "range_cm-1": [0, 308], "kinetic_energy_percent": {"O": 62, "K": 22}}, {"branches": 6, "range_cm-1": [321, 359], "kinetic_energy_percent": {"O": 87}}, {"branches": 6, "range_cm-1": [366, 407], "kinetic_energy_percent": {"O": 79, "Co": 13}}, {"branches": 12, "range_cm-1": [676, 737], "kinetic_energy_percent": {"O": 60, "H": 35}}, {"branches": 4, "range_cm-1": [789, 818], "kinetic_energy_percent": {"H": 84}}, {"branches": 8, "range_cm-1": [830, 877], "kinetic_energy_percent": {"H": 56, "C": 32, "O": 12}}, {"branches": 4, "range_cm-1": [943, 957], "kinetic_energy_percent": {"H": 87}}, {"branches": 4, "range_cm-1": [992, 1014], "kinetic_energy_percent": {"H": 89, "O": 10}}, {"branches": 4, "range_cm-1": [1077, 1084], "kinetic_energy_percent": {"O": 83, "H": 16}}, {"branches": 4, "range_cm-1": [1132, 1146], "kinetic_energy_percent": {"H": 84, "O": 15}}, {"branches": 8, "range_cm-1": [1398, 1529], "kinetic_energy_percent": {"C": 71, "O": 26}}, {"branches": 4, "range_cm-1": [1654, 1663], "kinetic_energy_percent": {"H": 94}}, {"branches": 4, "range_cm-1": [1681, 1689], "kinetic_energy_percent": {"H": 93}}, {"branches": 4, "range_cm-1": [2845, 2934], "kinetic_energy_percent": {"H": 92}}, {"branches": 8, "range_cm-1": [3066, 3170], "kinetic_energy_percent": {"H": 94}}, {"branches": 4, "range_cm-1": [3359, 3422], "kinetic_energy_percent": {"H": 94}}], "zero_point_energy_meV_per_atom": 166.1, "vibrational_free_energy_meV_per_atom": {"50 K": 166, "100 K": 164, "200 K": 157, "298 K": 144, "600 K": 78, "1000 K": -50}, "vibrational_entropy_J_per_K_mol_atoms": {"50 K": 1.4, "100 K": 4.5, "200 K": 10.4, "298 K": 15.1, "600 K": 25.9, "1000 K": 35.7}, "isochoric_heat_capacity_J_per_K_mol_atoms": {"50 K": 2.8, "100 K": 6.5, "200 K": 10.4, "298 K": 13.0, "600 K": 17.8, "1000 K": 20.8}, "isochoric_specific_heat_at_298_K_J_per_g_K": 0.908, "mean_on_site_force_constant_N_per_m": {"K": 46, "Co": 196, "H": 230, "C": 888, "O": 437}, "rms_displacement_along_one_axis_at_298_K_Å": null, "rms_displacement_along_one_axis_at_0_K_Å": null, "rms_displacement_by_axis_at_298_K_Å": null}, "structure": {"cell": {"a": 6.674, "b": 6.151, "c": 12.075, "beta": 112.79}, "sites": [["K", "4e", 0.228, 0.1384, 0.3159], ["Co", "2a", 0, 0, 0], ["H", "4e", 0.1968, 0.6582, 0.3625], ["H", "4e", 0.2104, 0.6956, 0.9773], ["H", "4e", 0.3112, 0.1829, 0.574], ["H", "4e", 0.4315, 0.094, 0.1087], ["C", "4e", 0.2593, 0.6436, 0.1759], ["O", "4e", 0.1084, 0.727, 0.4033], ["O", "4e", 0.1235, 0.6975, 0.6508], ["O", "4e", 0.3009, 0.1619, 0.0487], ["O", "4e", 0.3169, 0.5484, 0.2782], ["O", "4e", 0.337, 0.5781, 0.0988]], "relaxed_in": "r²SCAN+U+rVV10 (U = 2.3 eV on Co)", "starting_structure": "a measured one from the Crystallography Open Database"}, "ground_state": {"method": "r²SCAN+U+rVV10", "program": "dft", "energy_above_hull_meV_per_atom": 0, "magnetic_order": "ferromagnetic", "kind_of_order_is_decided_in_this_method": false}, "notes_on_the_results": {"notes": ["The zone's boundary is listed only where a wave doubles the cell. The softest mode there has 50% of its kinetic energy on O, 23% on K and 18% on Co, and moves the atoms mostly along c.", "A mode at Γ or on the zone's boundary is too soft, beside the calculation's noise, to be sure of its frequency or that it's real, so the displacements are unsettled and may be far off, and the sums at 50 to 200 K are less sure than the rest.", "The forces are those of its calculated ferromagnetic order at 0 K.", "The remaining notes are on the crystal's structure and ground state.", "The magnetic order is undecided, since the lowest states are too close to rank with confidence."]}, "run_times": {"this_property": ["r²SCAN+U+rVV10 single point, 321 runs (spin-polarised): from 28 s (46 atoms, 32 k-points) to 4.6 min (92 atoms, 16 k-points) on 16 vCPUs, summing to 8.1 h.", "PBEsol+U single point, 3 runs (46 atoms, spin-polarised): from 9 s (24 k-points) to 66 s (90 k-points) on 16 vCPUs, summing to 84 s.", "PBEsol+U search for the lowest filling of the orbitals (46 atoms, 9 k-points, spin-polarised, light settings): 4.0 min on 4 vCPUs (Intel Xeon).", "PBEsol+U relaxation (46 atoms, 24 k-points, spin-polarised, 9 steps): 45 s on 16 vCPUs (Intel Xeon).", "PBEsol+U single point with band energies, 2 runs (46 atoms, 90 k-points, spin-polarised): 38 s (bands at 30 k-points) and 66 s (bands at 77 k-points) on 16 vCPUs (Intel Xeon).", "PBEsol+U DFPT permittivity and Born charges with their ground state (46 atoms, 24 k-points, further k-points of its own for the field's response, spin-polarised): 4.1 min on 16 vCPUs (AMD EPYC).", "phonopy, phonon spectrum and thermal properties from given force constants (46 atoms): 17 s on 4 vCPUs (AMD EPYC).", "phonopy, phonon density of states from given force constants (46 atoms): 6 s on 4 vCPUs (AMD EPYC).", "phonopy, phonon dispersion from given force constants (46 atoms): 3 s on 4 vCPUs (AMD EPYC).", "Together these used 132 vCPU-hours."]}}